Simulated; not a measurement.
{"formula": "RbPuSnI6", "space_group": "P312", "property": "magnetic ground state among collinear orders", "method": {"name": "r²SCAN+U (U = 1 eV on Pu)", "program": "dft", "known_error": "Our tests don't give its error for the magnetic order of a compound of Np or Pu, and it can choose the wrong order, or give one to a crystal that really has none."}, "notes": ["The moments are spins alone, and a site's is that within a sphere whose radius is about 0.4 of its atom's shortest bond.", "The values with spin–orbit coupling rest on a further run, with no atom moved and the spins started along c. All the others leave it out. A small change in an actinide's spin doesn't show that the coupling matters little.", "The moments on plutonium are the spins alone, without the orbital moment, which opposes the spin and is usually as large or larger. The real moments on plutonium, and their order, may be quite different, or they may vanish. With five 5f electrons plutonium's real moment is about 1 μB at most, and with six it is zero, so a larger spin here doesn't mean a larger real moment."], "caution": "Some of these results are doubtful; see the notes after them.", "structure": {"cell": {"a": 8.139, "c": 7.871}, "sites": [["Rb", "1a", 0, 0, 0], ["Pu", "1d", "1/3", "2/3", 0.5], ["Sn", "1f", "2/3", "1/3", 0.5], ["I", "6l", 0.0061, 0.3725, 0.2698]], "relaxed_in": "r²SCAN+U (U = 1 eV on Pu)", "starting_structure": "a calculated one from the Alexandria database"}, "values": {"magnetic_order": "ferromagnetic", "kind_of_order_is_decided_in_this_method": false, "net_moment_μB_per_formula_unit": 5.0, "magnetisation_T": 0.13, "site_moments_μB": {"Pu": 4.93}, "with_spin_orbit": {"sizes_of_spin_moments_μB": {"Pu": 4.76}, "net_spin_moment_μB_per_formula_unit": 4.86}, "without_it_on_the_same_k_points": {"sizes_of_spin_moments_μB": {"Pu": 4.93}, "net_spin_moment_μB_per_formula_unit": 5.0}, "list_of_orders": [{"order": "spins opposed in none of the Pu–Pu pairs at 7.87 Å, none at 8.13 Å and all at 8.14 Å", "energy_meV_per_magnetic_atom": -0.1}, {"order": "spins opposed in none of the Pu–Pu pairs at 7.87 Å, all at 8.13 Å and half at 8.14 Å", "energy_meV_per_magnetic_atom": 0.0}, {"order": "spins opposed in all of the Pu–Pu pairs at 7.87 Å, all at 8.13 Å and half at 8.14 Å", "energy_meV_per_magnetic_atom": 0.0}, {"order": "spins opposed in all of the Pu–Pu pairs at 7.87 Å, none at 8.13 Å and all at 8.14 Å", "energy_meV_per_magnetic_atom": 0.0}, {"order": "parallel spins", "energy_meV_per_magnetic_atom": 0}]}, "ground_state": {"method": "r²SCAN+U", "program": "dft", "energy_above_hull_meV_per_atom": 10}, "notes_on_the_results": {"notes": ["By their coarse meshes of k-points, the list's energies can be several meV off.", "The magnetic order is undecided, since the lowest states are too close to rank with confidence. One of them has opposed spins and no net moment, and the values are for another. The spins lie 7.9 Å or more apart and hardly couple, so they would be paramagnetic at all but the lowest temperatures.", "No state is clearly lower than this one, of those found from six collinear starts. The list's distances and energies, per Pu, are from rougher runs with fewer k-points, on the structure relaxed from parallel spins. With the full k-points, and relaxed only where that promised a gain, the best other state lies 0.1 meV per Pu lower. That is so slight that parallel spins are shown by convention. The gap depends on the order: in r²SCAN+U and on the same k-points, another state, with opposed spins and no net moment, has a gap that is 0.05 eV wider. The list leaves out further states, from 0.0 up.", "An order of the f orbitals strains the crystal by up to 0.2% and shifts atoms by up to 0.03 Å, which is averaged out in the structure that is given.", "The electrons with a U may settle in several states, and this is the lowest that a search found in this cell. The orbitals with a U have less symmetry than the starting structure, and the atoms were free to follow. A run that starts from free atoms' orbitals, with high parallel spins, ends instead in another insulating state. That lies 5 meV per atom above the lowest state that a search of the orbitals finds, with both on a starting guess that a learned potential had relaxed and DFT hadn't."]}}